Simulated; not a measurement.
{"material": "amorphous ZnSnO₃", "defect": "O vacancy", "method": "These results are calculated by density functional theory, in the hybrid HSE06 unless a key names another functional. The film is modelled by 6 periodic cells, with no surface, which were chosen from 8 for a low energy and a wide gap. First the learned potential PET-MAD-S 1.6 quenched them from the melt at about 60 K/ps, with springs to keep hot anions from pairing. r²SCAN then aged each by keeping whichever of over 100 local disturbances lowered it, and r²SCAN+rVV10 relaxed it to zero stress. Plain r²SCAN then relaxed its atoms once more. Each site is a random O atom of a cell. The film only relaxes about the defect, and isn't melted or annealed with it. The search can move the defect by a bond or more, and to another place at each charge. Our plane-wave PAW DFT code relaxed each charge at fixed volume and spin, first in r²SCAN (500 eV) from distorted starts and from the neighbouring charges' structures, and then in HSE06 (450 eV) from the best of those, at the k-point (¼, ¼, ¼), with Γ too for the band edges. Spin–orbit coupling and zero-point motion are left out. Charged cells have Kumagai and Oba's correction, and vertical levels that of Gake et al., both in our own code, with the film's dielectric constants from perturbation theory in r²SCAN, at Γ in one to three of its cells.", "known_error": "In our tests, mostly on vacancies, H and main-group guests in oxides and nitrides, a site's thermodynamic level in HSE06 moved by 0.05 eV in VASP at the same structures (root mean square), by 0.2 in a cell four times as large, and by 0.2 with 60% more starts, which moved a mean of six sites by 0.1. Most hardly moved, and a few by 1 eV or more. Those starts moved HSE06's vertical levels by 0.4 eV, and formation energies in both HSE06 and r²SCAN by 0.2, apart from two sites in Si₃N₄. Where we compared them, HSE06's gaps of such cells lay from about 1.5 eV under measured ones (SiO₂ and AlN) to about 1 over (Nb₂O₅), so whether a level near an edge is in a real film's gap isn't settled.", "check_against_measurements": "In HSE06, eleven vertical levels in amorphous oxides were 0.9 eV from measured absorption, photoemission and detrapping energies (root mean square), which misses our bar of 0.6, though an absorption also has the attraction that these leave out. The error in a change was 1.2 eV, against 2.1 for predicting none. HSE06's thermodynamic levels in two silicate glasses failed against redox potentials in melts: under 80% of pairs were in order, and changes were worse than predicting none. A melt compensates each charge and these cells don't, and the errors follow the defect's charge, by about 1 eV for each unit.", "definitions": "A level is the Fermi level at which two relaxed charges are equal in energy, whatever barrier lies between them. A vertical level keeps the atoms of its first charge, and has no attraction between electron and hole. Each method's edges are its own highest filled and lowest empty levels of the same cell with nothing added. They can be tail states, and they and the film's own traps can lie on the miscoordinated atoms that a fast quench leaves. U is the level at which a charge gains an electron less that at which it loses one. It is given only at sites where every carrier is on or beside the defect, so its mean needn't be the difference of the mean levels. A carrier counts as spread if under about half of it lies in a sphere of 15 atoms' volume. So small a cell can't hold a shallow, hydrogen-like state. A state with no unpaired electron is spin-restricted. Each method has its own state of each charge, which is the lowest that it found, except that one with a spread carrier has to be 0.7 eV lower to count, and one with a carrier trapped elsewhere 0.5 eV. Charges that weren't tried can be lower, as the film itself can trap further carriers. A bond is any contact within 0.45 Å of the covalent radii's sum that no third atom bridges at over 80°. Formation energies have the Fermi level at the method's own valence edge, and exchange atoms with O₂ molecules. They leave out what the glass itself gained, where undoing the defect shows a gain. That as first relaxed is of the vacancy where it was made, with no search. An atom's spin or share is that in its Voronoi cell.", "charges_tried": ["+2", "+1", "0", "−1", "−2"], "site": "6 of 6", "place_angstrom": [4.16, 3.8, 7.36], "bonds_of_the_O_that_was_there_in_r2scan": "Sn at 2.04, Sn at 2.05, Zn at 2.07 Å", "the_host_cells_atoms_by_number_of_bonds_in_r2scan": {"O": {"3": 43, "4": 20}, "Sn": {"5": 6, "6": 15}, "Zn": {"4": 16, "5": 5}}, "structure_before_relaxing_made_from_the_r2scan_host": {"lattice_angstrom": [[10.931, -0.06, -0.038], [-0.057, 10.764, -0.009], [-0.039, -0.009, 11.216]], "positions_angstrom": {"O1": [8.85, 0.82, 0.41], "O2": [0.03, 9.98, 2.48], "O3": [3.78, 0.92, 6.0], "O4": [9.13, 6.54, 5.35], "O5": [6.94, 2.47, 2.72], "O6": [0.09, 7.4, 3.5], "O7": [7.5, 9.18, 10.05], "O8": [3.66, 3.14, 4.32], "O9": [6.67, 7.82, 4.94], "O10": [1.49, 5.23, 7.82], "O11": [2.49, 6.38, 4.69], "O12": [9.9, 8.09, 0.79], "O13": [5.19, 1.1, 9.05], "O14": [1.04, 8.43, 9.97], "O15": [1.39, 2.72, 6.97], "O16": [0.16, 9.62, 6.33], "O17": [8.4, 1.33, 8.66], "O18": [10.15, 7.43, 7.9], "O19": [6.67, 2.05, 6.4], "O20": [10.23, 5.59, 9.91], "O21": [7.55, 6.45, 10.49], "O22": [5.57, 5.61, 3.37], "O23": [9.93, 2.51, 2.31], "O24": [7.69, 4.59, 1.11], "O25": [5.06, 8.12, 0.39], "O26": [9.46, 3.15, 10.82], "O27": [7.79, 9.44, 2.19], "O28": [5.07, 5.14, 11.92], "O29": [5.25, 8.93, 8.5], "O30": [4.6, 8.67, 2.99], "O31": [5.09, 5.97, 9.47], "O32": [0.3, 4.28, 4.61], "O33": [3.5, 3.14, 10.13], "O34": [3.05, 5.8, 2.16], "O35": [7.09, 6.81, 7.83], "O36": [1.99, 7.91, 7.73], "O37": [4.65, 6.7, 6.61], "O38": [9.16, 1.73, 5.3], "O39": [0.8, 2.66, 9.71], "O40": [2.32, 9.14, 4.65], "O41": [3.38, 0.27, -0.01], "O42": [0.52, 0.4, 0.07], "O43": [6.07, 10.71, 4.37], "O44": [2.33, 0.14, 8.51], "O45": [4.39, 9.18, 6.18], "O46": [8.46, 4.35, 4.12], "O47": [1.25, 1.35, 3.98], "O48": [6.56, 2.66, 10.96], "O49": [7.84, 9.45, 6.82], "O50": [10.45, 5.29, 1.55], "O51": [6.58, 4.74, 5.91], "O52": [3.79, 0.43, 2.8], "O53": [4.28, 2.77, 1.44], "O54": [10.21, 10.38, 8.95], "O55": [8.44, 6.71, 2.8], "O56": [9.21, 9.49, 4.53], "O57": [6.89, 4.1, 8.69], "O58": [9.34, 4.28, 7.21], "O59": [1.84, 5.34, 10.55], "O60": [5.78, 0.16, 0.94], "O61": [2.3, 8.64, 1.45], "O62": [1.64, 3.3, 1.23], "Sn63": [4.01, 10.29, 4.56], "Sn64": [5.57, 5.25, 7.63], "Sn65": [2.43, 3.54, 8.43], "Sn66": [6.09, 7.77, 9.91], "Sn67": [9.93, 1.39, 9.9], "Sn68": [8.26, 2.65, 1.21], "Sn69": [8.15, 3.34, 5.93], "Sn70": [9.49, 8.31, 6.16], "Sn71": [0.61, 9.2, 0.56], "Sn72": [0.19, 4.24, 11.27], "Sn73": [0.83, 6.62, 9.08], "Sn74": [0.87, 9.58, 8.2], "Sn75": [7.26, 6.0, 4.41], "Sn76": [6.1, 8.25, 6.81], "Sn77": [6.52, 4.71, 10.6], "Sn78": [9.45, 8.53, 2.76], "Sn79": [2.96, 7.67, 6.04], "Sn80": [4.05, 9.67, 1.27], "Sn81": [3.22, 4.43, 0.62], "Sn82": [4.84, 1.62, 10.95], "Sn83": [10.13, 5.52, 3.56], "Zn84": [8.95, 6.29, 0.67], "Zn85": [6.49, 8.99, 3.42], "Zn86": [2.28, 2.12, 5.45], "Zn87": [10.54, 2.41, 4.13], "Zn88": [4.13, 10.63, 7.94], "Zn89": [0.66, 10.25, 4.46], "Zn90": [6.7, 2.13, 8.45], "Zn91": [7.51, 10.12, 0.45], "Zn92": [8.22, 10.15, 8.62], "Zn93": [5.88, 4.02, 2.28], "Zn94": [1.99, 7.36, 3.0], "Zn95": [-0.34, 0.94, 1.79], "Zn96": [8.82, 5.83, 8.37], "Zn97": [3.6, 5.01, 3.98], "Zn98": [4.89, 2.59, 5.84], "Zn99": [4.8, 6.81, 1.9], "Zn100": [5.79, 1.03, 2.75], "Zn101": [7.88, 0.27, 5.33], "Zn102": [1.96, 1.11, 10.2], "Zn103": [0.22, 4.29, 6.56], "Zn104": [2.72, 2.17, 2.69]}}, "gap_in_hse06_ev": 2.66, "gap_in_r2scan_ev": 1.42, "levels": [{"charges": "+2/+1", "above_valence_edge_in_hse06_ev": 2.72, "below_conduction_edge_in_hse06_ev": -0.06, "above_valence_edge_in_r2scan_ev": 1.71, "notes_on_hse06": ["Here it lies above the conduction edge, so charge +1 is at best metastable."]}, {"charges": "+1/0", "above_valence_edge_in_hse06_ev": 2.21, "below_conduction_edge_in_hse06_ev": 0.45, "above_valence_edge_in_r2scan_ev": 1.28}, {"charges": "0/−1", "above_valence_edge_in_hse06_ev": 3.67, "below_conduction_edge_in_hse06_ev": -1.01, "above_valence_edge_in_r2scan_ev": 2.59, "notes_on_hse06": ["Here it lies above the conduction edge, so charge −1 is at best metastable."]}, {"charges": "−1/−2", "above_valence_edge_in_hse06_ev": 2.87, "below_conduction_edge_in_hse06_ev": -0.2, "above_valence_edge_in_r2scan_ev": 1.91, "notes_on_hse06": ["Here it lies above the conduction edge, so charge −2 is at best metastable."]}, {"charges": "+2/0", "above_valence_edge_in_hse06_ev": 2.46, "below_conduction_edge_in_hse06_ev": 0.2, "above_valence_edge_in_r2scan_ev": 1.49}, {"charges": "0/−2", "above_valence_edge_in_hse06_ev": 3.27, "below_conduction_edge_in_hse06_ev": -0.61, "above_valence_edge_in_r2scan_ev": 2.25, "notes_on_hse06": ["Here it lies above the conduction edge, so charge −2 is at best metastable."]}], "vertical_levels": [{"from_charge": "+1", "to_charge": "+2", "above_valence_edge_in_hse06_ev": 1.09, "below_conduction_edge_in_hse06_ev": 1.57}, {"from_charge": "+1", "to_charge": "0", "above_valence_edge_in_hse06_ev": 3.08, "below_conduction_edge_in_hse06_ev": -0.42, "notes_on_hse06": ["Here it lies within the conduction band."]}, {"from_charge": "0", "to_charge": "+1", "above_valence_edge_in_hse06_ev": -0.03, "below_conduction_edge_in_hse06_ev": 2.69, "notes_on_hse06": ["Here it lies within the valence band."]}, {"from_charge": "−1", "to_charge": "0", "above_valence_edge_in_hse06_ev": 2.26, "below_conduction_edge_in_hse06_ev": 0.4}, {"from_charge": "−1", "to_charge": "−2", "above_valence_edge_in_hse06_ev": 3.74, "below_conduction_edge_in_hse06_ev": -1.08, "notes_on_hse06": ["Here it lies within the conduction band."]}, {"from_charge": "−2", "to_charge": "−1", "above_valence_edge_in_hse06_ev": 1.84, "below_conduction_edge_in_hse06_ev": 0.82}], "u_by_charge_in_hse06_ev": {"+1": -0.51, "0": 1.46, "−1": -0.81}, "neutral_formation_energy_as_first_relaxed_in_hse06_ev": 3.16, "neutral_formation_energy_as_first_relaxed_in_r2scan_ev": 3.39, "states_in_hse06": [{"charge": "+2", "unpaired_electrons": 0, "lowest_of_the_charges_tried_at_fermi_levels": "below 2.46 eV", "formation_energy_in_hse06_ev": -1.77, "formation_energy_in_r2scan_ev": 0.41, "correction_included_in_hse06_ev": 0.18, "O_atoms_that_moved_over_1.2_angstrom_and_may_have_moved_the_defect": 1, "unpaired_electrons_tried_in_either_method": [0], "starts": {"HSE06": 1, "r²SCAN": 11}, "largest_force_ev_per_angstrom": 0.015, "relaxed_positions_of_atoms_that_moved_over_0.15_angstrom": {"O7": [7.44, 9.28, 10.2], "O10": [1.43, 5.13, 7.93], "O14": [1.1, 8.31, 10.07], "O16": [0.26, 9.52, 6.25], "O18": [10.5, 7.58, 7.94], "O19": [6.62, 2.29, 6.43], "O21": [7.47, 6.57, 10.53], "O23": [10.06, 2.65, 1.95], "O26": [9.45, 3.16, 10.56], "O27": [7.9, 9.75, 2.39], "O31": [5.28, 6.04, 9.3], "O35": [4.11, 3.73, 7.36], "O36": [2.2, 7.81, 7.83], "O37": [4.82, 6.67, 6.63], "O38": [9.1, 1.77, 4.91], "O39": [0.84, 2.52, 9.76], "O44": [2.3, -0.04, 8.47], "O49": [7.95, 8.73, 7.22], "O51": [6.84, 4.98, 6.08], "O56": [9.11, 9.38, 4.65], "O57": [7.04, 4.16, 8.71], "O58": [9.49, 3.88, 7.1], "O59": [1.76, 5.25, 10.65], "Sn64": [5.53, 5.05, 7.58], "Sn66": [6.05, 7.9, 10.05], "Sn68": [8.24, 2.68, 1.03], "Sn69": [8.17, 3.31, 5.77], "Sn70": [9.62, 8.18, 6.2], "Sn72": [0.16, 4.12, 11.48], "Sn73": [0.82, 6.52, 9.19], "Sn74": [0.87, 9.35, 8.17], "Zn84": [9.03, 6.36, 0.53], "Zn87": [10.59, 2.49, 3.89], "Zn91": [7.51, 10.22, 0.58], "Zn92": [8.31, 9.99, 8.67], "Zn96": [9.08, 4.42, 8.86], "Zn100": [5.68, 1.17, 2.68], "Zn101": [8.06, 0.25, 4.54], "Zn102": [1.93, 0.88, 10.11], "Zn103": [0.35, 4.24, 6.46]}}, {"charge": "+1", "unpaired_electrons": 1, "carriers": "on or beside the defect", "formation_energy_in_hse06_ev": 0.95, "formation_energy_in_r2scan_ev": 2.11, "correction_included_in_hse06_ev": 0.04, "O_atoms_that_moved_over_1.2_angstrom_and_may_have_moved_the_defect": 1, "atoms_with_most_spin": [{"atom": "Sn76", "spin": 0.37, "from_where_the_vacancy_was_made_angstrom": 4.8, "bonds": "O at 2.02, O at 2.02, O at 2.05, O at 2.15, O at 2.15 Å"}, {"atom": "O29", "spin": 0.12, "from_where_the_vacancy_was_made_angstrom": 5.4, "bonds": "Sn at 1.98, Sn at 2.05, Zn at 2.08 Å"}], "unpaired_electrons_tried_in_either_method": [1], "starts": {"HSE06": 1, "r²SCAN": 29}, "largest_force_ev_per_angstrom": 0.039, "relaxed_positions_of_atoms_that_moved_over_0.15_angstrom": {"O7": [7.41, 9.31, 10.02], "O18": [10.39, 7.69, 7.92], "O21": [7.43, 6.61, 10.55], "O23": [9.99, 2.59, 2.06], "O26": [9.46, 3.2, 10.61], "O31": [5.2, 6.04, 9.34], "O35": [4.15, 3.72, 7.41], "O38": [9.09, 1.7, 5.06], "O44": [2.29, -0.02, 8.47], "O51": [6.76, 4.86, 6.03], "O57": [7.03, 4.2, 8.73], "O58": [9.48, 3.92, 7.11], "Sn64": [5.52, 5.11, 7.59], "Sn66": [6.01, 7.92, 10.0], "Sn72": [0.19, 4.19, 11.41], "Sn74": [0.82, 9.43, 8.12], "Zn87": [10.54, 2.42, 3.96], "Zn96": [9.04, 4.45, 8.86], "Zn101": [8.01, 0.12, 5.19], "Zn102": [1.93, 0.92, 10.11], "Zn103": [0.34, 4.24, 6.45]}}, {"charge": "0", "unpaired_electrons": 0, "carriers": "on or beside the defect", "lowest_of_the_charges_tried_at_fermi_levels": "above 2.46 eV", "formation_energy_in_hse06_ev": 3.16, "formation_energy_in_r2scan_ev": 3.39, "shortest_new_or_shortened_unbridged_contacts_between_the_films_cations": ["Sn64–Sn65 at 2.95 Å"], "unpaired_electrons_tried_in_either_method": [0, 2], "starts": {"HSE06": 1, "r²SCAN": 44}, "largest_force_ev_per_angstrom": 0.039, "relaxed_positions_of_atoms_that_moved_over_0.15_angstrom": {"O10": [1.64, 5.3, 7.87], "O13": [5.06, 1.24, 8.98], "O15": [1.78, 2.87, 7.08], "O26": [9.29, 3.22, 10.86], "O39": [0.55, 2.61, 9.83], "O59": [1.74, 5.44, 10.69], "Sn65": [3.1, 3.89, 8.15], "Zn98": [5.15, 2.31, 5.4], "Zn102": [1.89, 1.21, 10.06], "Zn103": [0.37, 4.23, 6.7]}}, {"charge": "−1", "unpaired_electrons": 1, "carriers": "on or beside the defect", "formation_energy_in_hse06_ev": 6.83, "formation_energy_in_r2scan_ev": 5.99, "correction_included_in_hse06_ev": 0.15, "atoms_with_most_spin": [{"atom": "Sn65", "spin": 0.3, "from_where_the_vacancy_was_made_angstrom": 2.2, "bonds": "O at 2.02, O at 2.07, O at 2.20, O at 2.23 Å"}, {"atom": "O15", "spin": 0.14, "from_where_the_vacancy_was_made_angstrom": 3.2, "bonds": "Zn at 1.86, Zn at 1.98, Sn at 2.02 Å"}, {"atom": "Sn64", "spin": 0.12, "from_where_the_vacancy_was_made_angstrom": 1.5, "bonds": "O at 2.05, O at 2.10, O at 2.18, O at 2.18 Å"}, {"atom": "O33", "spin": 0.11, "from_where_the_vacancy_was_made_angstrom": 3.0, "bonds": "Sn at 2.07, Sn at 2.08, Sn at 2.23 Å"}], "unpaired_electrons_tried_in_either_method": [1], "starts": {"HSE06": 1, "r²SCAN": 35}, "largest_force_ev_per_angstrom": 0.022, "relaxed_positions_of_atoms_that_moved_over_0.15_angstrom": {"O15": [1.24, 2.7, 6.86], "O18": [10.35, 7.72, 7.89], "O33": [3.57, 3.23, 10.25], "O35": [7.28, 7.05, 8.02], "O44": [2.29, 0.0, 8.45], "O51": [6.66, 4.83, 6.01], "Sn64": [5.2, 4.91, 7.62], "Sn65": [2.33, 3.42, 8.4], "Sn74": [0.79, 9.46, 8.12], "Zn96": [8.59, 5.58, 8.46], "Zn98": [5.01, 2.37, 5.6], "Zn102": [1.91, 0.96, 10.11]}}, {"charge": "−2", "unpaired_electrons": 0, "carriers": "on or beside the defect", "formation_energy_in_hse06_ev": 9.7, "formation_energy_in_r2scan_ev": 7.9, "correction_included_in_hse06_ev": 0.41, "shortest_new_or_shortened_unbridged_contacts_between_the_films_cations": ["Sn64–Zn98 at 2.96 Å"], "unpaired_electrons_tried_in_either_method": [0], "starts": {"HSE06": 1, "r²SCAN": 20}, "largest_force_ev_per_angstrom": 0.024, "relaxed_positions_of_atoms_that_moved_over_0.15_angstrom": {"O3": [3.78, 0.91, 5.81], "O4": [9.19, 6.6, 5.69], "O6": [0.01, 7.2, 3.24], "O8": [3.7, 3.26, 4.52], "O10": [1.09, 5.48, 7.46], "O12": [9.93, 8.41, 0.66], "O15": [0.77, 2.66, 6.3], "O16": [0.13, 9.88, 6.25], "O18": [10.4, 7.96, 7.94], "O20": [10.12, 5.76, 9.59], "O21": [7.43, 6.5, 10.79], "O23": [9.94, 2.91, 2.39], "O24": [7.59, 4.51, 1.26], "O26": [9.33, 3.23, 10.8], "O32": [0.21, 4.55, 4.34], "O33": [3.41, 2.94, 10.31], "O35": [7.26, 7.08, 8.09], "O36": [2.11, 8.05, 7.74], "O38": [9.05, 1.71, 5.13], "O39": [0.51, 2.75, 9.47], "O42": [0.62, 0.71, 0.15], "O47": [1.31, 1.48, 3.68], "O50": [10.37, 5.52, 1.04], "O51": [6.72, 4.86, 6.06], "O53": [4.2, 2.83, 1.59], "O54": [10.23, 10.45, 9.11], "O57": [7.02, 4.17, 8.79], "O58": [9.35, 4.17, 7.09], "O59": [1.77, 5.43, 10.34], "O62": [1.38, 3.42, 0.97], "Sn64": [5.18, 4.85, 7.65], "Sn65": [1.79, 3.51, 7.83], "Sn70": [9.51, 8.46, 6.19], "Sn71": [0.68, 9.5, 0.57], "Sn72": [0.09, 4.35, 10.87], "Sn73": [0.88, 6.78, 8.96], "Sn83": [9.95, 5.25, 2.94], "Zn84": [9.29, 6.78, -0.07], "Zn85": [6.53, 8.84, 3.43], "Zn86": [2.25, 1.96, 5.47], "Zn87": [10.68, 2.57, 4.46], "Zn88": [4.08, 10.46, 8.43], "Zn89": [0.73, 10.28, 4.33], "Zn94": [1.89, 7.24, 2.9], "Zn95": [0.43, 1.76, 1.85], "Zn96": [8.46, 5.51, 8.16], "Zn100": [5.99, 0.82, 2.72], "Zn102": [2.04, 1.43, 10.1], "Zn103": [-0.28, 5.28, 6.06], "Zn104": [3.09, 2.13, 2.97]}}]}